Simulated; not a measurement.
{"series": "Reduction of M(IV) with only water's ligands, at a net charge of −2, to M(II), with a proton for each electron", "what_changes": "the element M", "about": "These values are gathered from the members' own records, and the series may have further members that aren't given here. A pair of members is compared in the methods that have both. The methods disagree on it if two put it in opposite orders, each by more than any stated margin, and it's otherwise too close to tell if one is within that margin. Signs are counted likewise. A percentage is null where the mean size is within the margin. Agreement between methods doesn't show that they're right.", "quantities": [{"quantity": "standard potential against the hydrogen electrode, in V, with 12 outer waters", "methods_and_checks": ["Single points in def2-TZVPD and SMD water, with any CCSD(T) in a local approximation (DLPNO) and near its basis limit, on B3LYP-D4's structures and vibrations of the lowest forms that a learned potential proposed, at 25 °C. Any CCSD(T) has ωB97M-V's outer waters. All methods share their arrangements, which scatter by about 6 kJ/mol a solute, so small differences between members may be chance. Against 76 potentials that were measured, or follow from measured constants, ωB97M-V's values with 12 outer waters were 0.20 V off on average (34% of their mean size), with a mean error of +0.12. The other methods' average misses were: PBE0-D3(BJ) 0.19, r²SCAN-D4 0.31, CCSD(T) 0.08 (on 12). Between like-charged cases that differ only in the ion or the ligand, the 104 changes were off by 35% of their measured mean size, and 96% of the 83 of 0.2 V or more had the right sign. Within one oxidation state, the 46 changes were off by 14% of their measured mean size, and 100% of the 35 of 0.2 V or more had the right sign. The check of ωB97M-V, whose marks were 0.3 V, 50% and 85%, was passed."], "members": [{"member": "Pd", "note": "[Pd(OH)₆]²⁻ + 2 H⁺ + 2 e⁻ ⇌ [Pd(OH)₄]²⁻ + 2 H₂O.", "ωB97M-V": 1.38, "PBE0-D3(BJ)": 1.33, "r²SCAN-D4": 0.88, "CCSD(T)": 1.32}, {"member": "Pt", "note": "[Pt(OH)₆]²⁻ + 2 H⁺ + 2 e⁻ ⇌ [Pt(OH)₄]²⁻ + 2 H₂O.", "ωB97M-V": 0.75, "PBE0-D3(BJ)": 0.77, "r²SCAN-D4": 0.49, "CCSD(T)": 0.73}], "agreement": {"margin": 0.05, "all methods": {"on_each_member's_sign": {"agree": 2, "disagree": 0}, "on_each_pair's_order": {"agree": 1, "disagree": 0}}, "PBE0-D3(BJ) against ωB97M-V": {"on_each_member's_sign": {"agree": 2, "disagree": 0}, "on_each_pair's_order": {"agree": 1, "disagree": 0}, "mean_difference": -0.015, "mean_absolute_difference_as_percent_of_the_mean_size": 3.3, "mean_absolute_difference_in_changes_between_members_as_percent_of_their_mean_size": 11.1}, "r²SCAN-D4 against ωB97M-V": {"on_each_member's_sign": {"agree": 2, "disagree": 0}, "on_each_pair's_order": {"agree": 1, "disagree": 0}, "mean_difference": -0.38, "mean_absolute_difference_as_percent_of_the_mean_size": 35.7, "mean_absolute_difference_in_changes_between_members_as_percent_of_their_mean_size": 38.1}, "CCSD(T) against ωB97M-V": {"on_each_member's_sign": {"agree": 2, "disagree": 0}, "on_each_pair's_order": {"agree": 1, "disagree": 0}, "mean_difference": -0.04, "mean_absolute_difference_as_percent_of_the_mean_size": 3.8, "mean_absolute_difference_in_changes_between_members_as_percent_of_their_mean_size": 6.3}}}, {"quantity": "standard potential against the hydrogen electrode, in V, with no outer waters", "methods_and_checks": ["Single points in def2-TZVPD and SMD water, with any CCSD(T) in a local approximation (DLPNO) and near its basis limit, on B3LYP-D4's structures and vibrations of the lowest forms that a learned potential proposed, at 25 °C. Each species' form was chosen by ωB97M-V, allowing for outer waters, and so needn't be its lowest without them, or in another method. Against 76 potentials that were measured, or follow from measured constants, ωB97M-V's values with no outer waters were 0.47 V off on average (83% of their mean size), with a mean error of +0.43. The other methods' average misses were: PBE0-D3(BJ) 0.36, r²SCAN-D4 0.27, LC-ωPBE-D3(BJ) 0.44, CCSD(T) 0.29 (on 12). Between like-charged cases that differ only in the ion or the ligand, the 104 changes were off by 29% of their measured mean size, and 99% of the 83 of 0.2 V or more had the right sign. Within one oxidation state, the 46 changes were off by 18% of their measured mean size, and 100% of the 35 of 0.2 V or more had the right sign. The check of ωB97M-V, whose marks were 0.3 V, 50% and 85%, was missed."], "members": [{"member": "Pd", "note": "[Pd(OH)₆]²⁻ + 2 H⁺ + 2 e⁻ ⇌ [Pd(OH)₄]²⁻ + 2 H₂O.", "ωB97M-V": 1.42, "PBE0-D3(BJ)": 1.3, "r²SCAN-D4": 0.88, "LC-ωPBE-D3(BJ)": 1.47, "CCSD(T)": 1.36}, {"member": "Pt", "note": "[Pt(OH)₆]²⁻ + 2 H⁺ + 2 e⁻ ⇌ [Pt(OH)₄]²⁻ + 2 H₂O.", "ωB97M-V": 0.84, "PBE0-D3(BJ)": 0.8, "r²SCAN-D4": 0.55, "LC-ωPBE-D3(BJ)": 0.82, "CCSD(T)": 0.82}], "agreement": {"margin": 0.05, "all methods": {"on_each_member's_sign": {"agree": 2, "disagree": 0}, "on_each_pair's_order": {"agree": 1, "disagree": 0}}, "PBE0-D3(BJ) against ωB97M-V": {"on_each_member's_sign": {"agree": 2, "disagree": 0}, "on_each_pair's_order": {"agree": 1, "disagree": 0}, "mean_difference": -0.08, "mean_absolute_difference_as_percent_of_the_mean_size": 7.1, "mean_absolute_difference_in_changes_between_members_as_percent_of_their_mean_size": 13.8}, "r²SCAN-D4 against ωB97M-V": {"on_each_member's_sign": {"agree": 2, "disagree": 0}, "on_each_pair's_order": {"agree": 1, "disagree": 0}, "mean_difference": -0.415, "mean_absolute_difference_as_percent_of_the_mean_size": 36.7, "mean_absolute_difference_in_changes_between_members_as_percent_of_their_mean_size": 43.1}, "LC-ωPBE-D3(BJ) against ωB97M-V": {"on_each_member's_sign": {"agree": 2, "disagree": 0}, "on_each_pair's_order": {"agree": 1, "disagree": 0}, "mean_difference": 0.015, "mean_absolute_difference_as_percent_of_the_mean_size": 3.1, "mean_absolute_difference_in_changes_between_members_as_percent_of_their_mean_size": 12.1}, "CCSD(T) against ωB97M-V": {"on_each_member's_sign": {"agree": 2, "disagree": 0}, "on_each_pair's_order": {"agree": 1, "disagree": 0}, "mean_difference": -0.04, "mean_absolute_difference_as_percent_of_the_mean_size": 3.5, "mean_absolute_difference_in_changes_between_members_as_percent_of_their_mean_size": 6.9}}}]}